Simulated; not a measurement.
{"material": "amorphous Ta₀.₉Sn₀.₁O₂.₄₅ on GaN", "family": "amorphous insulators on GaN and silicon carbide", "design": {"channel": "GaN", "host": "Ta", "guest": "Sn", "share": 0.1, "nitrogen": 0}, "what": "one cell of amorphous Ta₀.₉Sn₀.₁O₂.₄₅", "formula": "Sn3Ta26O71", "method": "Quenched from the melt with the learned potential PET-MAD, which also gave the vibrations, and relaxed with its cell in r²SCAN (our DFT code). The gap with vibrations is from one snapshot, so its difference from the gap at rest is noisy. A gap is at Γ. It passes over one filled level for every 20 anions, and up to as many empty ones that are spread over fewer than ten atoms. The optical permittivity is from r²SCAN in VASP.", "check_against_measurements": {"summary": "Barriers for holes were compared with 18 photoemission values from three groups, mostly of simple oxides on GaN. A change of insulator within one group's values was 0.63 eV off, against 1.03 eV for predicting no change, but among the metal oxides alone it was hardly better than predicting no change. Barriers for electrons failed the same check (1.6 eV off, no better than no change), and oxynitrides, the interface's own dipole and the other properties are unchecked.", "properties": {"barrier for holes": {"bar": "missed, with an error in a change of 0.63 eV, where 0.5 was allowed and predicting no change gives 1.03", "least_change_taken_as_resolved": "0.65 eV"}}, "failed": {"barrier for electrons": "an error in a change of 1.63 eV, against a bar of 0.50 and 1.60 for predicting no change"}}, "known_limit": "Against 12 measured cases on GaN and SiC, ten of this method's conduction edges were within about 0.8 eV, as often high as low. MgO's was about 3 eV too low, and that of an oxide of Al and Ti 1.5 eV too high. So a change in the barrier for electrons between insulators was no better than predicting none.", "caveats": ["By our own rule, a cell is partly crystallised if its cations' strongest Bragg peak is over half a perfect crystal's. Glassy ones have 0.15 to 0.4 of it, and some lie between.", "The hybrid's gaps of these glasses can miss those of real films by about 2 eV either way. Silica's is 9.9 eV against a measured 8.9 (Afanas'ev and Stesmans, 2000), and MgO's barriers on GaN are 2.3 eV for holes and 0.1 for electrons, against a measured 1.2 and 2.8 (Supardan and colleagues, 2019)."], "quench_ps": 13.8, "partly_crystallised": false, "density_g_cm3": 6.849, "optical_permittivity_zz": 3.873, "gap_ev": {"r2scan": 4.2, "hse06": 5.297, "dielectric_dependent_pbe0": 6.143, "dielectric_dependent_pbe0_with_vibrations": 5.752}, "cations": {"Sn": {"anions_around": 5.667, "median_bond_angstrom": 2.025}, "Ta": {"anions_around": 5.423, "median_bond_angstrom": 1.927}}, "largest_force_left_ev_angstrom": 0.017, "structure_from_learned_potential": {"lattice_angstrom": [[11.474, 0.0, 0.0], [0.0, 11.474, 0.0], [0.0, 0.0, 11.474]], "sites_fractional": [["O", 0.6068, 0.5387, 0.5412], ["Ta", 0.5046, 0.6386, 0.4576], ["Ta", 0.4874, 0.2362, 0.0376], ["O", 0.9629, 0.0939, 0.4168], ["Ta", 0.0866, 0.3144, 0.9393], ["O", 0.7354, 0.0652, 0.5416], ["O", 0.7401, 0.6787, 0.6689], ["Ta", 0.742, 0.9188, 0.2536], ["O", 0.8566, 0.5578, 0.0333], ["O", 0.3073, 0.614, 0.1515], ["Ta", 0.0556, 0.2112, 0.3517], ["O", 0.8498, 0.4746, 0.7128], ["O", 0.7748, 0.7529, 0.2034], ["O", 0.5652, 0.257, 0.1876], ["O", 0.4418, 0.243, 0.8725], ["Ta", 0.2581, 0.594, 0.5456], ["O", 0.0554, 0.8701, 0.8558], ["O", 0.6168, 0.7656, 0.4863], ["Ta", 0.9568, 0.4162, 0.2105], ["O", 0.4325, 0.7809, 0.8519], ["O", 0.8584, 0.892, 0.628], ["Ta", 0.6247, 0.1519, 0.4679], ["O", 0.3247, 0.9935, 0.9898], ["O", 0.805, 0.8824, 0.3979], ["O", 0.8318, 0.9568, 0.1125], ["O", 0.0992, 0.9696, 0.0871], ["O", 0.1012, 0.6952, 0.6077], ["O", 0.1198, 0.2898, 0.7722], ["O", 0.3277, 0.9505, 0.4744], ["Ta", 0.8053, 0.2888, 0.7535], ["O", 0.7594, 0.4043, 0.1628], ["O", 0.5516, 0.0882, 0.0183], ["O", 0.1049, 0.8908, 0.4765], ["O", 0.2821, 0.1146, 0.6594], ["O", 0.3848, 0.7065, 0.5608], ["O", 0.6764, 0.2851, 0.3955], ["Ta", 0.7248, 0.2417, 0.2265], ["O", 0.7641, 0.1797, 0.083], ["Ta", 0.9152, 0.6805, 0.1735], ["O", 0.9122, 0.3447, 0.8735], ["O", 0.7232, 0.0863, 0.2992], ["O", 0.9917, 0.3317, 0.0744], ["O", 0.1773, 0.6438, 0.4084], ["Ta", 0.4313, 0.1653, 0.7286], ["Ta", 0.1988, 0.5566, 0.0321], ["O", 0.1453, 0.169, 0.9811], ["O", 0.967, 0.6658, 0.7994], ["Ta", 0.2072, 0.9727, 0.5943], ["Ta", 0.2014, 0.2972, 0.6314], ["O", 0.5812, 0.6087, 0.0861], ["Ta", 0.9764, 0.9216, 0.9955], ["O", 0.5044, 0.0745, 0.39], ["O", 0.5366, 0.5974, 0.3025], ["Ta", 0.6758, 0.5257, 0.6913], ["O", 0.3757, 0.5162, 0.4652], ["O", 0.065, 0.4953, 0.9084], ["Ta", 0.6833, 0.4948, 0.04], ["O", 0.4567, 0.8125, 0.0855], ["O", 0.1404, 0.1438, 0.2376], ["O", 0.2141, 0.3926, 0.0152], ["O", 0.2598, 0.6163, 0.7274], ["O", 0.4115, 0.7692, 0.3258], ["Ta", 0.1186, 0.7392, 0.7786], ["Ta", 0.4524, 0.6837, 0.1792], ["O", 0.0668, 0.0415, 0.6388], ["O", 0.58, 0.3785, 0.9997], ["Sn", 0.481, 0.9249, 0.9417], ["O", 0.3425, 0.209, 0.1024], ["Ta", 0.9069, 0.5297, 0.8652], ["Ta", 0.0514, 0.7432, 0.4441], ["O", 0.1853, 0.6871, 0.9249], ["Sn", 0.9066, 0.0505, 0.5736], ["Ta", 0.4211, 0.9398, 0.3373], ["Ta", 0.2344, 0.0749, 0.0947], ["O", 0.898, 0.688, 0.4848], ["O", 0.9512, 0.7639, 0.0338], ["O", 0.1743, 0.4496, 0.5836], ["O", 0.7212, 0.1797, 0.8353], ["Ta", 0.7763, 0.7811, 0.5419], ["O", 0.3638, 0.5456, 0.9504], ["O", 0.3243, 0.9952, 0.2259], ["Ta", 0.3962, 0.6305, 0.8214], ["O", 0.8883, 0.5506, 0.2765], ["O", 0.4656, 0.0214, 0.7893], ["O", 0.5816, 0.9053, 0.2619], ["O", 0.0786, 0.3796, 0.3116], ["Sn", 0.7326, 0.0565, 0.965], ["O", 0.8917, 0.2114, 0.6449], ["O", 0.6719, 0.3578, 0.6833], ["O", 0.5377, 0.1835, 0.6056], ["O", 0.3532, 0.3196, 0.6711], ["O", 0.0683, 0.556, 0.1367], ["O", 0.0102, 0.7613, 0.2813], ["O", 0.1539, 0.2247, 0.4857], ["O", 0.2234, 0.8595, 0.705], ["O", 0.6532, 0.909, 0.9286], ["O", 0.8952, 0.0316, 0.907], ["O", 0.5271, 0.5579, 0.7602], ["O", 0.8971, 0.2723, 0.2844], ["O", 0.7227, 0.5228, 0.8756]]}, "structure_after_r2scan": {"lattice_angstrom": [[11.388, -0.094, 0.082], [-0.094, 11.774, 0.007], [0.082, 0.007, 11.207]], "sites_fractional": [["O", 0.6114, 0.5329, 0.5301], ["Ta", 0.511, 0.6341, 0.452], ["Ta", 0.482, 0.2326, 0.0466], ["O", 0.9544, 0.0969, 0.4246], ["Ta", 0.0942, 0.3152, 0.9442], ["O", 0.7277, 0.0626, 0.5503], ["O", 0.7486, 0.6669, 0.6687], ["Ta", 0.7405, 0.9269, 0.2607], ["O", 0.8476, 0.5638, 0.0304], ["O", 0.3232, 0.6127, 0.1403], ["Ta", 0.0498, 0.2092, 0.3548], ["O", 0.8575, 0.4689, 0.7103], ["O", 0.7676, 0.7547, 0.2161], ["O", 0.5727, 0.2444, 0.1891], ["O", 0.4422, 0.2349, 0.8755], ["Ta", 0.2463, 0.5939, 0.549], ["O", 0.0434, 0.868, 0.8472], ["O", 0.6137, 0.7634, 0.4971], ["Ta", 0.0016, 0.4322, 0.2226], ["O", 0.4401, 0.7895, 0.8391], ["O", 0.8463, 0.8913, 0.6425], ["Ta", 0.6261, 0.1454, 0.4611], ["O", 0.3233, 0.9959, 0.9875], ["O", 0.8053, 0.8879, 0.4061], ["O", 0.823, 0.9563, 0.1118], ["O", 0.0926, 0.9669, 0.0802], ["O", 0.0991, 0.6961, 0.6021], ["O", 0.125, 0.2918, 0.7723], ["O", 0.3294, 0.9432, 0.4834], ["Ta", 0.8064, 0.2919, 0.7574], ["O", 0.7322, 0.408, 0.1616], ["O", 0.5513, 0.0881, 0.0222], ["O", 0.1049, 0.8928, 0.473], ["O", 0.2755, 0.1157, 0.6645], ["O", 0.3981, 0.6798, 0.5986], ["O", 0.6827, 0.2809, 0.3988], ["Ta", 0.7362, 0.2541, 0.2272], ["O", 0.7803, 0.1823, 0.0874], ["Ta", 0.8979, 0.6797, 0.1714], ["O", 0.9204, 0.3431, 0.8778], ["O", 0.7232, 0.0879, 0.3024], ["O", 0.0026, 0.3402, 0.0858], ["O", 0.1757, 0.6479, 0.404], ["Ta", 0.4295, 0.163, 0.7271], ["Ta", 0.2168, 0.5585, 0.0143], ["O", 0.1451, 0.1712, 0.9862], ["O", 0.9632, 0.6574, 0.8019], ["Ta", 0.2022, 0.9733, 0.5995], ["Ta", 0.2061, 0.2961, 0.6285], ["O", 0.5806, 0.6209, 0.0685], ["Ta", 0.9676, 0.9204, 0.9887], ["O", 0.4987, 0.07, 0.3865], ["O", 0.5542, 0.6085, 0.2941], ["Ta", 0.6826, 0.5163, 0.6835], ["O", 0.3696, 0.5377, 0.4479], ["O", 0.0709, 0.4938, 0.9096], ["Ta", 0.6658, 0.4918, 0.0366], ["O", 0.4572, 0.8207, 0.0815], ["O", 0.131, 0.1378, 0.2383], ["O", 0.2286, 0.3937, 0.0034], ["O", 0.2422, 0.6194, 0.7311], ["O", 0.4131, 0.7658, 0.332], ["Ta", 0.1109, 0.7368, 0.779], ["Ta", 0.4603, 0.6929, 0.1737], ["O", 0.0572, 0.0295, 0.6471], ["O", 0.5436, 0.3887, 0.0176], ["Sn", 0.4824, 0.931, 0.9366], ["O", 0.3383, 0.2013, 0.1162], ["Ta", 0.9102, 0.5203, 0.8701], ["Ta", 0.0518, 0.7492, 0.4341], ["O", 0.1692, 0.6934, 0.9321], ["Sn", 0.8975, 0.0466, 0.5844], ["Ta", 0.4167, 0.9356, 0.3389], ["Ta", 0.2287, 0.0696, 0.0965], ["O", 0.8978, 0.6968, 0.4811], ["O", 0.9353, 0.7682, 0.0341], ["O", 0.1792, 0.448, 0.5778], ["O", 0.7156, 0.1922, 0.8472], ["Ta", 0.7745, 0.7811, 0.5488], ["O", 0.3585, 0.5664, 0.9161], ["O", 0.3132, 0.9859, 0.2295], ["Ta", 0.4076, 0.6506, 0.7809], ["O", 0.8934, 0.5431, 0.2722], ["O", 0.4653, 0.021, 0.781], ["O", 0.5802, 0.9032, 0.2652], ["O", 0.1037, 0.375, 0.3321], ["Sn", 0.7308, 0.0631, 0.9697], ["O", 0.892, 0.2044, 0.6557], ["O", 0.6795, 0.3532, 0.6692], ["O", 0.5357, 0.1818, 0.6], ["O", 0.3593, 0.3167, 0.6638], ["O", 0.0908, 0.5514, 0.1414], ["O", 0.0085, 0.758, 0.2699], ["O", 0.1521, 0.2153, 0.4907], ["O", 0.2214, 0.8585, 0.7055], ["O", 0.6553, 0.9192, 0.9198], ["O", 0.8921, 0.0341, 0.9033], ["O", 0.5422, 0.5618, 0.7607], ["O", 0.9063, 0.2871, 0.2884], ["O", 0.7233, 0.4839, 0.8729]]}, "run_times": ["r²SCAN and HSE06 on the channel's crystal in our DFT code (4 atoms): 11 s on 16 vCPUs (Intel Xeon).", "melt, quench and vibrations of the glass with PET-MAD, 6 runs (100 atoms): 911 to 2,819 s each on 4 vCPUs (AMD EPYC, Intel Xeon).", "r²SCAN relaxation of the glass in our DFT code, 6 runs (100 atoms): 251 to 577 s each on 16 vCPUs (Intel Xeon).", "levels of the glass in our DFT code, once with HSE06 and twice with dielectric-dependent PBE0, 6 runs (100 atoms): 369 to 763 s each on 16 vCPUs (Intel Xeon).", "melt and quench of the insulator on the channel with PET-MAD, 10 runs (284 atoms): 1,287 to 4,388 s each on 16 vCPUs (AMD EPYC).", "r²SCAN relaxation of the stack in our DFT code, 10 runs (374 atoms): 562 to 1,865 s each on 16 vCPUs (Intel Xeon)."]}